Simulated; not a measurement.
{"formula": "MgAg2Sn", "space_group": "P4/mmm", "property": "band gap", "method": {"name": "HSE06, without phonons or spin–orbit coupling", "program": "dft", "known_error": "In our tests HSE06 closed several narrow gaps, of up to 0.3 eV, and an optical one of 0.75 eV. A zero can also be false where the real crystal has a lower symmetry."}, "notes": ["The remaining notes are on the crystal's structure and ground state.", "r²SCAN puts grey tin, the reference for Sn, about 0.1 eV per atom too far below white tin, the metal (against the real difference in Mehl et al., arXiv:2010.07168). So a metal's formation energy can be about 0.1 eV too high for each Sn atom, as our fit to measured intermetallics also finds, with a wide scatter. That changes its energy above the hull only where elemental Sn is a competing phase."], "caution": "The crystal's structure or ground state is in some doubt; see the notes after the results.", "structure": {"cell": {"a": 3.571, "c": 6.184}, "sites": [["Mg", "1a", 0, 0, 0], ["Ag", "2h", 0.5, 0.5, 0.2324], ["Sn", "1b", 0, 0, 0.5]], "relaxed_in": "r²SCAN", "starting_structure": "a calculated one from the Alexandria database"}, "values": {"band_gap_eV": 0.0, "band_gap_with_spin_orbit_eV": null}, "ground_state": {"method": "r²SCAN", "program": "dft", "energy_above_hull_meV_per_atom": 81, "band_gap_eV": 0.0, "band_gap_with_spin_orbit_eV": 0.0, "magnetic_order": "none"}, "notes_on_the_results": {"notes": ["HSE06 with spin–orbit coupling wasn't run, since so plain a metal would have no gap with it either.", "The remaining notes are on the crystal's structure and ground state.", "Another structure of this formula, one from Alexandria in space group P4/mmm too but with its atoms arranged differently, lies 36 meV per atom below the crystal."]}, "run_times": {"this_property": ["HSE06 single point with band energies (4 atoms, 216 k-points, bands at 5 k-points): 9 s on 16 vCPUs (AMD EPYC)."]}}